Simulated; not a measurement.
{"formula": "C18H20N4NiO6", "space_group": "P-1", "property": "effective masses", "method": {"name": "r²SCAN+rVV10 without spin–orbit coupling or phonons, as the bare bands' conductivity masses, averaged over each edge's carriers at 300 K", "program": "The DFT code and BoltzTraP2 26.3.1", "known_error": "We have no test on magnets or on bands as narrow as its electrons' and holes', whose masses depend strongly on the functional, and whose real carriers often hop as small polarons."}, "notes": ["A carrier's mass is the harmonic mean over directions.", "The distance to the next band is the least at one k-point, among the states within 0.1 eV of the edge.", "A density-of-states mass is that of one band with both spins which would hold as many carriers.", "The moments are held in their order, which a real crystal may have lost at 300 K. Another order, even of nearly the same energy, can halve or double a heavy mass.", "Values are capped at 50 mₑ. A heavier mass is only rough, and the interpolation's noise can make it far too light.", "Coordinates of k are in the reciprocal axes of the conventional cell.", "The remaining notes are on the crystal's structure and ground state.", "Without a U, the gap in r²SCAN+rVV10 of a compound with moments on an open d shell can be several times too narrow.", "r²SCAN+rVV10 can choose the wrong magnetic order, or give one to a crystal that really has none."], "caution": "Some of these results are doubtful; see the notes after them.", "values": {"electron_mass_mₑ": 10, "electron_masses_by_direction_mₑ": {"at 19° from the normal to the ac plane": 5.9, "at 19° from a": 12, "at 17° from the normal to the ab plane": 32}, "electron_density_of_states_mass_mₑ": 7.4, "effective_density_of_conduction_states_at_300_K_per_cm3": 5.1e+20, "conduction_bottom_at": "zone-boundary point k = (0, 0.5, 0)", "distance_to_the_next_conduction_band_of_its_spin_eV": 0.01, "distance_to_the_conduction_bottom_of_the_other_spin_eV": 0.05, "hole_mass_mₑ": 3.2, "hole_masses_by_direction_mₑ": {"along [110]": 1.1, "at 12° from the normal to the ab plane": 15, "at 17° from [1−10]": "over 50"}, "hole_density_of_states_mass_mₑ": 4.8, "effective_density_of_valence_states_at_300_K_per_cm3": 2.6e+20, "valence_top_at": "zone-boundary point k = (−0.5, 0.5, 0.5)", "distance_to_the_next_valence_band_of_its_spin_eV": 0.52, "distance_to_the_valence_top_of_the_other_spin_eV": 0.25}, "structure": {"cell": {"a": 6.825, "b": 8.489, "c": 8.704, "alpha": 100.89, "beta": 112.64, "gamma": 103.88}, "sites": [["N", "2i", 0.1317, 0.9873, 0.2497], ["N", "2i", 0.2637, 0.0652, 0.5393], ["H", "2i", 0.0715, 0.6474, 0.0701], ["H", "2i", 0.1674, 0.4453, 0.2361], ["H", "2i", 0.2752, 0.9765, 0.9022], ["H", "2i", 0.1806, 0.2366, 0.3939], ["H", "2i", 0.3148, 0.8494, 1.0087], ["H", "2i", 0.3166, 0.5347, 0.558], ["H", "2i", 0.3175, 0.1371, 0.6658], ["H", "2i", 0.3006, 0.526, 0.8607], ["H", "2i", 0.3748, 0.8263, 0.7245], ["H", "2i", 0.4843, 0.5354, 0.1735], ["Ni", "1a", 0, 0, 0], ["C", "2i", 0.1362, 0.6854, 0.2113], ["C", "2i", 0.1675, 0.8495, 0.3051], ["C", "2i", 0.1893, 0.5737, 0.3052], ["C", "2i", 0.191, 0.1116, 0.393], ["C", "2i", 0.2514, 0.8978, 0.4887], ["C", "2i", 0.2735, 0.6242, 0.4882], ["C", "2i", 0.3067, 0.7871, 0.5834], ["C", "2i", 0.3778, 0.2769, 0.0151], ["C", "2i", 0.4787, 0.5363, 0.9233], ["O", "2i", 0.1944, 0.8764, 0.9249], ["O", "2i", 0.2463, 0.2339, 0.0804], ["O", "2i", 0.4009, 0.1733, 0.9019]], "relaxed_in": "r²SCAN+rVV10", "starting_structure": "a measured one from the Crystallography Open Database"}, "ground_state": {"method": "r²SCAN+rVV10", "program": "dft", "energy_above_hull_meV_per_atom": 132, "magnetic_order": "ferromagnetic", "kind_of_order_is_decided_in_this_method": false}, "notes_on_the_results": {"notes": ["Holes, whose edge lies at the zone-boundary point k = (−0.5, 0.5, 0.5): 1.15 mₑ along [110], 14.9 at 12° from the normal to the ab plane and 4100 at 17° from [1−10], with a harmonic mean of 3.20. Their density-of-states mass, that of one band with both spins which would hold as many carriers as all their valleys do, is 4.77 mₑ. At the edge's own wavevector, the next band of its spin lies 0.61 eV lower. Among the states within 0.1 eV of the edge, that vertical distance falls to about 0.52 eV. The other spin's edge lies about 0.25 eV lower.", "HSE06 puts the conduction bottom at zone-boundary point k = (0.5, −0.5, 0), so the electrons' masses may differ from these.", "HSE06 puts the valence top at zone-boundary point k = (0, 0, 0.5), so the holes' masses may differ from these.", "The remaining notes are on the crystal's structure and ground state.", "The magnetic order is undecided, since the lowest states are too close to rank with confidence.", "The gap depends on the order: in r²SCAN+rVV10 and on the same k-points, another state, with opposed spins and no net moment, has a gap that is 0.14 eV wider."]}, "run_times": {"this_property": ["r²SCAN+rVV10 single point with band energies, 5 runs (49 atoms, 112 k-points, spin-polarised): from 50 s (bands at 61 k-points) to 1.8 min (bands at 320 k-points) on 16 vCPUs (AMD EPYC), summing to 6.7 min.", "BoltzTraP2, band interpolation and Boltzmann transport (49 atoms, 8 bands, 581 irreducible k-points): 7 s on 4 vCPUs (Intel Xeon).", "Together these used 1.8 vCPU-hours."]}}